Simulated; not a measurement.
{"formula": "ThMnPN", "space_group": "P4/nmm", "property": "effective masses", "method": {"name": "r²SCAN without spin–orbit coupling or phonons, as the bare bands' conductivity masses, averaged over each edge's carriers at 300 K", "program": "The DFT code and BoltzTraP2 26.3.1", "known_error": "We have no test on magnets or on the bands of thorium, whose masses depend strongly on the functional."}, "notes": ["A carrier's mass is the harmonic mean over directions.", "The distance to the next band is the least at one k-point, among the states within 0.1 eV of the edge.", "Spin–orbit coupling splits a degenerate valence top, and can make the holes' density-of-states mass lighter.", "The moments are held in their order, which a real crystal may have lost at 300 K. Another order, even of nearly the same energy, can halve or double a heavy mass.", "In reality an actinide's 5f bands are much changed by spin–orbit coupling and by correlation, which are left out, so the figures for any edge that is made of them are only a rough guide.", "The remaining notes are on the crystal's structure and ground state.", "r²SCAN can choose the wrong magnetic order, or give one to a crystal that really has none."], "caution": "Some of these results are doubtful; see the notes after them.", "values": {"electron_mass_mₑ": 2.6, "electron_masses_by_direction_mₑ": {"in the ab plane": 2.4, "along c": 3.1}, "electron_density_of_states_mass_mₑ": 4.0, "effective_density_of_conduction_states_at_300_K_per_cm3": 2e+20, "conduction_bottom_at": "A", "distance_to_the_next_conduction_band_of_its_spin_eV": 0.0, "hole_mass_mₑ": 1.3, "hole_masses_by_direction_mₑ": {"in the ab plane": 0.99, "along c": 2.6}, "hole_density_of_states_mass_mₑ": 2.2, "effective_density_of_valence_states_at_300_K_per_cm3": 8e+19, "valence_top_at": "Γ", "distance_to_the_next_valence_band_of_its_spin_eV": 0.0}, "structure": {"origin_choice": 2, "cell": {"a": 4.047, "c": 8.803}, "sites": [["Th", "2c", 0.25, 0.25, 0.3679], ["Mn", "2a", 0.75, 0.25, 0], ["P", "2c", 0.25, 0.25, 0.8447], ["N", "2b", 0.75, 0.25, 0.5]], "relaxed_in": "r²SCAN", "starting_structure": "a calculated one from the Open Quantum Materials Database"}, "ground_state": {"method": "r²SCAN", "program": "dft", "energy_above_hull_meV_per_atom": 0, "magnetic_order": "antiferromagnetic"}, "notes_on_the_results": {"notes": ["Two bands of one spin meet at the conduction bottom, to within 5 meV.", "Two bands of one spin meet at the valence top, to within 5 meV.", "HSE06 puts the conduction bottom at Z, so the electrons' masses may differ from these.", "The gap of these bands, 0.82 eV, is well under HSE06's, 1.52, but HSE06 can overstate the gaps of such compounds, so either may be the nearer.", "The remaining notes are on the crystal's structure and ground state.", "Without a U, the gap in r²SCAN of a compound with moments on an open d shell can be several times too narrow."]}, "run_times": {"this_property": ["r²SCAN single point with band energies (8 atoms, 294 k-points, bands at 50 k-points, spin-polarised): 22 s on 4 vCPUs (Intel Xeon).", "r²SCAN single point with band energies, 5 runs (8 atoms, 294 k-points, spin-polarised): from 15 s (bands at 203 k-points) to 28 s (bands at 320 k-points) on 16 vCPUs (Intel Xeon), summing to 1.9 min.", "BoltzTraP2, band interpolation and Boltzmann transport (8 atoms, 10 bands, 643 irreducible k-points): 20 s on 4 vCPUs (AMD EPYC).", "Together these used 33 vCPU-minutes."]}}